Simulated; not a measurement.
{"formula": "Cu3Zn13", "space_group": "Amm2", "property": "plasma frequency and Fermi velocity", "method": {"name": "r²SCAN", "program": "The DFT code and BoltzTraP2 26.3.1", "known_error": "In our tests on 28 metals, its plasma frequencies missed the measured ones by 13% in the median and were mostly too high, most of all in the magnets Fe and FeSn, at 1.7 and 2.6 times the measured."}, "notes": ["BoltzTraP2 interpolated the bands from 8100 irreducible k-points. The sums over the Fermi surface are at 300 K, without spin–orbit coupling. The plasma frequency is Drude's, unscreened. All electrons are taken to have one mean free path λ, which isn't calculated. Correlations that make electrons heavier are left out."], "values": {"plasma_frequency_eV": 8.16, "rms_fermi_velocity_1e5_m_per_s": 13.5, "resistivity_times_mean_free_path_1e-16_ohm_m2": 10.3, "lowest_plasma_frequency_eV": 8.0, "highest_plasma_frequency_eV": 8.3, "resistivity_times_mean_free_path_along_best_axis_1e-16_ohm_m2": 10.0, "resistivity_times_mean_free_path_along_worst_axis_1e-16_ohm_m2": 10.7}, "structure": {"cell": {"a": 5.409, "b": 8.452, "c": 9.37}, "sites": [["Cu", "2a", 0, 0, 0], ["Cu", "4c", 0.2454, 0, 0.2494], ["Zn", "2a", 0, 0, 0.4975], ["Zn", "2b", 0.5, 0, 0.0068], ["Zn", "2b", 0.5, 0, 0.4987], ["Zn", "4c", 0.249, 0, 0.756], ["Zn", "4d", 0, 0.2466, 0.3344], ["Zn", "4e", 0.5, 0.2428, 0.3316], ["Zn", "8f", 0.2459, 0.2443, 0.0854]], "relaxed_in": "r²SCAN", "starting_structure": "a calculated one from the Alexandria database"}, "ground_state": {"method": "r²SCAN", "program": "dft", "energy_above_hull_meV_per_atom": 9, "magnetic_order": "none"}, "notes_on_the_results": {"notes": ["The plasma frequency is 8.30 eV along c, 8.18 along a and 8.00 along b, with a root mean square of 8.16. On their own k-mesh, these sums have 0.19 states per eV and atom at the Fermi level.", "The resistivity times λ is 10.0 × 10⁻¹⁶ Ω m² along a, 10.1 along c and 10.7 along b, with a harmonic mean of 10.3."]}, "run_times": {"this_property": ["r²SCAN single point with band energies, 18 runs (16 atoms, 200 k-points): from 17 s (bands at 64 k-points) to 2.8 min (bands at 1,350 k-points) on 16 vCPUs, summing to 22 min.", "BoltzTraP2, band interpolation and Boltzmann transport, 5 runs (16 atoms): from 19 s (8 bands, 425 irreducible k-points) to 83 s (9 bands, 2,974 irreducible k-points) on 4 vCPUs (Intel Xeon), summing to 2.9 min.", "BoltzTraP2, band interpolation and Boltzmann transport (16 atoms, 8 bands, 8,100 irreducible k-points): 3.6 min on 32 vCPUs (Intel Xeon).", "Together these used 8.0 vCPU-hours."]}}